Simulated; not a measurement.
{"formula": "TiSe5", "space_group": "Cmcm", "property": "vacancy", "of": {"defect": "Ti vacancy", "charge": 0}, "method": {"name": "r²SCAN+rVV10 supercell, relaxed in a fixed cell", "program": "dft", "known_error": "In 25 pure metals the vacancy's energy was 0.3 eV from the measured one on average and up to 1.1 eV off; no alloy or metallic compound was checked, and of magnetic compounds only two oxides, whose O vacancies were 0.3 and 0.9 eV too high."}, "notes": ["It is in a supercell of 60 atoms that repeats every 11.2 Å.", "In the compound the chemical potential of Ti is at most its element's, and wherever it is lower, the vacancy costs less by as much."], "caution": "Some of these results are doubtful; see the notes after them.", "values": {"formation_energy_with_its_atom_put_in_its_element_eV": 5.89, "the_same_with_no_atom_moved_eV": 6.55, "element_as": "ω-Ti (space group P6/mmm, lower in r²SCAN+rVV10 than its usual form)", "change_of_net_moment_muB": 0.0}, "structure": {"cell": {"a": 3.565, "b": 13.451, "c": 12.183}, "sites": [["Ti", "4c", 0, 0.1819, 0.25], ["Se", "4c", 0, 0.8249, 0.25], ["Se", "8f", 0, 0.284, 0.0634], ["Se", "8f", 0, 0.4314, 0.6543]], "relaxed_in": "r²SCAN+rVV10", "starting_structure": "a calculated one, made by putting other elements into a structure from the Materials Project or the Crystallography Open Database and relaxing it with the learned potential PET-OMat"}, "ground_state": {"method": "r²SCAN+rVV10", "program": "dft", "energy_above_hull_meV_per_atom": 4, "magnetic_order": "none"}, "notes_on_the_results": {"notes": ["Relaxing moves the nearest atoms: 8 Se by between 1.10 Å inwards and 0.11 Å outwards. The distances that shorten by 0.4 Å or more, to under 3.6 Å, are 2 Se–Se from 2.94 to 2.52 Å, 2 Se–Se from 3.58 to 2.83 Å and 1 Se–Se from 4.55 to 3.60 Å.", "The defect shifts the Fermi level of so small a cell, so the energy can lie 0.5 eV above a lone defect's.", "A learned potential (PET-OMat) gave DFT its first guess. It also pushed the atoms around this vacancy to look for other minima, and the lowest that it reached in that way led DFT to the form that counts. Such a search can miss a still lower one. Also relaxed: the same site from its first guess, 0.07 eV higher (its largest move is Se's 0.39 Å).", "The remaining notes are on the crystal's structure and ground state.", "The ground state's bands, in r²SCAN+rVV10, touch or overlap only slightly, and that functional can close a real gap."]}, "run_times": {"this_property": ["The learned potential PET-OMat, relaxations of a supercell with a vacancy (59 atoms, 1 defect position): 33 s on 16 vCPUs (Intel Xeon).", "r²SCAN+rVV10 relaxation in a fixed cell, 6 runs (8 k-points): from 41 s (60 atoms, 5 steps) to 93 s (59 atoms, spin-polarised, 8 steps) on 16 vCPUs (AMD EPYC), summing to 6.5 min.", "r²SCAN+rVV10 single point, 9 runs (59 atoms): from 31 s (8 k-points) to 96 s (32 k-points, spin-polarised) on 16 vCPUs (AMD EPYC), summing to 8.2 min.", "r²SCAN+rVV10 single point, 2 runs (12 atoms): 13 s (40 k-points) and 23 s (160 k-points) on 4 vCPUs (AMD EPYC).", "Together these used 4.1 vCPU-hours.", "Its runs, timed or not, include those on the perfect crystal, but not any shared ones behind its element's energy."]}}